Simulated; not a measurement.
{"formula": "YAsO4", "space_group": "I4_1/amd", "property": "the gap in a hybrid whose share of exact exchange follows the crystal's screening", "method": {"name": "a dielectric-dependent hybrid, starting from the crystal as relaxed in r²SCAN", "program": "dft", "run_in": "DD-r²SCANH with spin–orbit coupling", "in_general": "DD-r²SCANH is r²SCAN with a share 1/ε∞ of exact exchange at every range. Elements beyond Ni bring spin–orbit coupling, except beside some lanthanides. Zero-point motion, narrowing wide gaps by up to 1 eV, is omitted. Allowing for both, over 39 solids (Riemelmoser et al., 2026, Nat. Commun. 17, 8323) its mean error was 0.1 eV for gaps under 4.5 eV and 0.4 above. HSE06 rivals it only below 2 eV. The DFT code gives the permittivity and the levels, and our own scripts find the band edges among them.", "caveats": ["This hybrid has no fitted number, but its authors chose r²SCAN as its base by agreement with measured band gaps, and this crystal may have been among those compared."]}, "notes": ["The DFT code calculated the crystal as relaxed in r²SCAN, with no atom moved, in the dielectric-dependent hybrid DD-r²SCANH, which here is r²SCAN with 29.9% exact exchange at every range."], "values": {"band_gap_by_DD-r²SCANH_in_eV": 7.78, "excess_of_the_least_direct_gap_over_the_band_gap_by_DD-r²SCANH_in_eV": 0, "electronic_permittivity_by_r²SCAN": 3.34}, "structure": {"origin_choice": 2, "cell": {"a": 7.067, "c": 6.297}, "sites": [["Y", "4a", 0, 0.75, 0.125], ["As", "4b", 0, 0.25, 0.375], ["O", "16h", 0, 0.0686, 0.2008]], "relaxed_in": "r²SCAN", "starting_structure": "a calculated one from the Materials Project"}, "notes_on_the_results": {"notes": ["That share is the inverse of the electronic permittivity, which by perturbation theory in r²SCAN is 3.34, the mean of the principal values 3.20, 3.20 and 3.63.", "Band gap in DD-r²SCANH, with spin–orbit coupling: 7.78 eV, direct, at Γ. Without the coupling the band gap is the same."]}, "run_times": {"this_calculation": ["r²SCAN DFPT permittivity and Born charges with their ground state (12 atoms, 4×4×4 k-mesh, further k-points of its own for the field's response): 17 s on 4 vCPUs (AMD EPYC).", "r²SCAN-based global hybrid single point with band energies (12 atoms, 32 k-points, bands at 2 k-points): 17 s on 16 vCPUs (AMD EPYC).", "r²SCAN+SOC single point with band energies (12 atoms, 45 k-points, with a search for the band edges over many further k-points): 8 s on 16 vCPUs (AMD EPYC).", "r²SCAN-based global hybrid+SOC single point with band energies (12 atoms, 32 k-points, bands at 1 k-point): 57 s on 16 vCPUs (AMD EPYC).", "Together these used 23 vCPU-minutes."]}}